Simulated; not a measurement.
{"title": "Diffusion of Be through β-Ta, as an interstitial", "series": ["Be in elemental metals, between the sites", "Guests in β-Ta, between the sites"], "method": "Plane-wave PAW DFT in our DFT code, in a neutral periodic cell of the ideal crystal, of fixed size, at 0 K, with no zero-point energy or spin–orbit coupling. The learned potential PET-OMat-S 1.0 proposed starting structures, and gives none of the values. r²SCAN relaxed them with quicker settings: a 2×2×2 k-mesh, a smearing of 0.2 eV, coarser grids, larger cores for a host's late metals, and plane waves that fade out around 390 eV. r²SCAN's energies are single points at those structures, on a 5×5×5 mesh (interpolated from a coarser one) with that cutoff at 390 eV and a search for lower electronic and magnetic states, and are extrapolated from a smearing of 0.1 eV to none. PBEsol, RPBE and optB86b-vdW gave single points on the coarse mesh, with spin only where r²SCAN has moments and with those structures stretched to each one's own lattice, and take r²SCAN's correction for the mesh. Tantalum has 13 valence electrons.", "search": "The potential found 5 forms and tried 49 paths between them. r²SCAN then made 12 relaxations, screened the saddles that could matter by single points, and made 6 climbing-image elastic bands, from bent starts. No saddle's vibrations were calculated. The search lets the guest push out a host atom that stays near, but adds no other defect to the ideal crystal. This is diffusion through the perfect lattice, while in a real film grain boundaries are often much faster.", "definitions": "The migration barrier is the highest saddle of the lowest path found on which the guest can travel without end, over the defect's lowest form. The highest saddle over the guest's own element is the solution energy plus the barrier. The guest comes from hexagonal close-packed Be. A relaxation volume is by how much the defect would swell the crystal at a fixed shape (which the bulk modulus also assumes), and directions are on the conventional cell's three axes.", "known_errors": "Against measurements, the main method's activation energies, by the lower of both routes, were 24% off on average (0.28 eV, and at worst 56% too low, for Ni in Zr) for 5 fast diffusers in Ti and Zr. Differences between guests in one host were off by 0.26 eV, which is 26% of their mean size, and 6 of the 6 over 0.3 eV had the right sign. That misses our mark for the values. The barrier wasn't checked apart from the other terms. In tests, a final mesh 1.6 times as dense moved 9 barriers by 0.01 eV on average (0.4% of their size, and 0.03 eV at most), and 21 vacancies' formation energies by 0.03 eV on average (1.4% of their size, and 0.13 eV at most). Cells of twice the size moved 14 barriers by 0.09 eV on average (3.0% of their size, and 0.39 eV at most), and 12 vacancies' formation energies by 0.07 eV on average (2.3% of their size, and 0.29 eV at most). VASP in our DFT code's place moved 7 barriers by 0.01 eV on average (0.3% of their size, and 0.02 eV at most), and 4 vacancies' formation energies by 0.01 eV on average (0.3% of their size, and 0.02 eV at most). The search can miss a lower path or form. Of 53 routes that a test searched again, twice as hard and with other potentials, 4 ended with a saddle or a resting form over 0.1 eV lower, and 2 with one that much higher, by up to 23% of the barrier. ", "host": {"name": "β-Ta", "structure": "σ type (the β phase)", "space_group": "P4_2/mnm (136)", "r²SCAN lattice constants, Å": [10.209, 10.209, 5.304], "r²SCAN bulk modulus, GPa": 203, "supercell": "120 sites, at least 14.44 Å from their images"}, "values": {"migration barrier, eV": {"r²SCAN": 0.92, "PBEsol": 0.89, "RPBE": 0.85, "optB86b-vdW": 0.89}, "solution energy, eV": {"r²SCAN": 1.42, "PBEsol": 1.48, "RPBE": 1.36, "optB86b-vdW": 1.41}, "highest saddle over the guest's own element, eV": {"r²SCAN": 2.34, "PBEsol": 2.37, "RPBE": 2.21, "optB86b-vdW": 2.3}, "highest saddle over the guest on a host's site, eV": {"r²SCAN": 1.9, "PBEsol": 2.0, "RPBE": 1.76, "optB86b-vdW": 1.92}, "directions": "That barrier is for travel in all three dimensions.", "agreement": "r²SCAN, PBEsol, RPBE and optB86b-vdW put the migration barrier from 0.85 to 0.92 eV, a spread of 8% of r²SCAN's value."}, "rates": {"about": "Each is log₁₀ of a rate in s⁻¹, as ν exp(−E/kT) with that functional's energy. ν is 3.6 THz, the frequency in a sine-shaped well of the limiting hop's r²SCAN height, length and mass. That leaves out the entropy and the number of equivalent hops, which can add two or more decades, and an error of 0.1 eV is 0.75 decades at 400 °C.", "one interstitial's passages over the highest saddle": {"100 °C": {"r²SCAN": 0.1, "PBEsol": 0.5, "RPBE": 1.1, "optB86b-vdW": 0.6}, "400 °C": {"r²SCAN": 5.7, "PBEsol": 5.9, "RPBE": 6.2, "optB86b-vdW": 5.9}, "800 °C": {"r²SCAN": 8.2, "PBEsol": 8.4, "RPBE": 8.6, "optB86b-vdW": 8.4}}}, "the lowest form, in r²SCAN": {"form": "The guest lies off the sites, 1.61 Å from the nearest.", "guest's nearest atoms' distances, Å": {"Ta": [2.17, 2.19, 2.45, 2.51, 2.51, 2.53, 2.53]}, "guest's Bader charge, e": 0.41, "guest's Bader volume, Å³": 5.9, "guest's moment, μB": 0.0, "relaxation volume, Å³": 9.9, "atoms around the guest (x y z from it, Å)": "Ta 1.42 -1.42 -0.83; Ta -1.40 1.40 0.94; Ta -1.07 1.08 -1.92; Ta -1.52 -1.87 -0.69; Ta 1.87 1.52 -0.69; Ta -0.43 -1.53 1.97; Ta 1.53 0.43 1.97; Ta -3.59 0.22 -0.54"}, "the highest saddle, in r²SCAN": {"on a hop in which": "the guest moves 3.16 Å and an atom of Ta moves 1.18 Å", "guest's nearest atoms' distances, Å": {"Ta": [2.22, 2.24, 2.28, 2.31, 2.36]}, "guest's Bader charge, e": 0.18, "guest's Bader volume, Å³": 7.0, "guest's moment, μB": 0.0, "relaxation volume, Å³": 11.2, "atoms around the guest (x y z from it, Å)": "Ta 0.48 1.47 1.59; Ta -1.85 -1.26 -0.07; Ta 1.50 -0.58 -1.62; Ta -0.77 1.57 -1.50; Ta 1.05 -1.66 1.31; Ta -1.52 -1.01 2.55; Ta -2.31 1.87 1.22; Ta 2.03 2.09 -1.37; Ta 2.98 0.48 1.26; Ta -1.55 -1.03 -2.71"}, "path": {"about": "Energies here are r²SCAN's with the quicker settings, over form A, which is the lowest with the final ones. These hops can be repeated without end, and each round advances the guest by 5.3 Å along [0 0 1] on average.", "forms": {"A": {"energy, eV": 0.0, "form": "The guest lies off the sites, 1.61 Å from the nearest."}, "B": {"energy, eV": 0.13, "form": "The guest lies off the sites, 1.58 Å from the nearest."}}, "hops": [{"from": "A", "to": "B", "in which": "the guest moves 3.16 Å and an atom of Ta moves 1.18 Å", "top, eV": 0.91}, {"from": "B", "to": "B", "in which": "the guest moves 1.23 Å", "top, eV": 0.26}, {"from": "B", "to": "A", "in which": "the guest moves 3.16 Å and an atom of Ta moves 1.18 Å", "top, eV": 0.91}, {"from": "A", "to": "A", "in which": "the guest moves 1.24 Å", "top, eV": 0.15}]}, "run_times": ["r²SCAN relaxation of the perfect supercell, in our DFT code (120 atoms): 214 s on 16 vCPUs (AMD EPYC).", "r²SCAN single points at the full cutoff, on the fine mesh with a search for lower electronic states, and on the coarse mesh, in our DFT code (120 atoms): 1,332 s on 16 vCPUs (Intel Xeon).", "single points in PBEsol, RPBE, optB86b-vdW, in our DFT code (120 atoms): 271 s on 8 vCPUs (AMD EPYC).", "relaxations of a reference crystal or molecule in each functional, in our DFT code, 6 runs (1 to 30 atoms): 5 to 141 s each on 8 vCPUs (AMD EPYC).", "a search for forms and paths with the learned potential PET-OMat-S 1.0, which only proposes structures (121 atoms): 1,259 s on 8 vCPUs (Intel Xeon).", "a stretch of the search for the lowest path, which is many r²SCAN relaxations and elastic bands, in our DFT code (121 atoms): 269 s on one H100.", "r²SCAN single points at the full cutoff, on the fine mesh with a search for lower electronic states, and on the coarse mesh, in our DFT code, 2 runs (121 atoms): 39 to 42 s each on one H100.", "single points in PBEsol, RPBE, optB86b-vdW, in our DFT code (121 atoms): 16 s on one H100."]}